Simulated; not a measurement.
{"formula": "Lu4Zr3O12", "space_group": "P1", "property": "self-trapping of a carrier as a small polaron", "of": {"carrier": "hole"}, "method": {"name": "r²SCAN supercell at one k-point, searched from several distortions in PBEsol, with the carrier's self-interaction avoided by taking its energy from an orbital of the distorted, neutral cell and its forces from a run with a twentieth of it, and corrected for the cell's size", "program": "VASP 6.6.1, with our DFT code for the permittivities, and pydefect 0.10.1 for the correction", "known_error": "In 34 cases in oxides and halides, of which only three were free holes, it agreed with measurement on whether a carrier traps itself."}, "notes": ["The remaining notes are on the crystal's structure and ground state.", "The gap in r²SCAN is typically 20 to 30% too narrow, by our tests."], "caution": "Some of these results are doubtful; see the notes after them.", "values": {"trapping_energy_eV": null}, "structure": {"cell": {"a": 6.299, "b": 6.316, "c": 6.323, "alpha": 99.11, "beta": 99.59, "gamma": 99.35}, "sites": [["Lu", "1a", 0, 0, 0], ["Lu", "1a", 0.0888, 0.5499, 0.2497], ["Lu", "1a", 0.5334, 0.2961, 0.1751], ["Lu", "1a", 0.7014, 0.8251, 0.469], ["Zr", "1a", 0.2505, 0.0791, 0.5487], ["Zr", "1a", 0.3924, 0.6916, 0.8607], ["Zr", "1a", 0.7807, 0.3843, 0.7216], ["O", "1a", 0.0733, 0.5954, 0.9026], ["O", "1a", 0.2138, 0.256, 0.2942], ["O", "1a", 0.3155, 0.7618, 0.544], ["O", "1a", 0.3358, 0.0069, 0.9359], ["O", "1a", 0.4482, 0.3698, 0.7642], ["O", "1a", 0.4697, 0.6304, 0.1752], ["O", "1a", 0.5707, 0.1211, 0.4586], ["O", "1a", 0.7136, 0.7542, 0.8036], ["O", "1a", 0.817, 0.5025, 0.442], ["O", "1a", 0.8163, 0.2733, 0.0268], ["O", "1a", 0.9744, 0.125, 0.6782], ["O", "1a", 0.9806, 0.8699, 0.2945]], "relaxed_in": "r²SCAN", "starting_structure": "a guess, made by putting other elements into another crystal's structure, and relaxing or resizing it with learned potentials"}, "ground_state": {"method": "r²SCAN", "program": "our DFT code", "energy_above_hull_meV_per_atom": 0, "magnetic_order": "none"}, "notes_on_the_results": {"notes": ["The supercell has 76 atoms, and its images lie 9.6 Å apart. In that cell, at one mean-value k-point, away from Γ, VASP relaxed six starting distortions with PBEsol, and then with r²SCAN the two lowest that stayed localised. In r²SCAN, at that k-point, the undistorted cell's highest filled orbital is 69% on O and 30% on Lu, counting only what lies within spheres about the atoms. The hole's level is the energy of the highest filled orbital of the distorted, neutral cell.", "Self-trapping energy: not settled, since r²SCAN puts Lu's 4f levels so high that they make much of the valence-band top, from which the hole's energy is counted.", "In the lowest state whose relaxation finished in r²SCAN, the hole traps itself and gains 0.66 eV over a free one at the valence-band top, and its level lies 1.84 eV above that edge. These numbers, and the structure below, are only for information and may be wrong.", "The carrier is shared by two O, which close from 2.63 to 2.36 Å and hold 38% and 34% of its orbital.", "These energies already include pydefect's correction for the cell's small size, mostly for the ions' polarisation beyond it. It lowers the hole's energy by 0.34 eV and deepens its level by 0.69 eV, but those parts depend on the supercell. The correction uses a high-frequency permittivity of 4.2 to 4.4 by axis, and a static permittivity of 19 to 23 by axis.", "Another form of this crystal is 2 meV per atom lower, so this one may be unstable to a distortion that this supercell can't hold."]}, "run_times": {"this_property": ["Our DFT code, r²SCAN single point (19 atoms, 48 k-points): 23 s on 4 vCPUs (AMD EPYC).", "Our DFT code, r²SCAN DFPT Γ-point phonons, permittivity and Born charges with their ground state (19 atoms, 48 k-points, further k-points of its own for the field's response): 88 s on 16 vCPUs (AMD EPYC).", "pydefect, finite-size charge corrections, 8 runs: 3 to 4 s each on 4 vCPUs (AMD EPYC), summing to 29 s."]}}